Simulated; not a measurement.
{"series": "X–H + H′₂ → X–H′ + HH′ (X is the site's own atom), at the dangling bond that H115 leaves in a stack of SiO₂ on Si(001) (model 3), and in stacks of the same bonding, by the channel's share of Ge", "what_changes": "the channel's share of Ge", "about": "These values are gathered from the members' own records, and the series may have further members that aren't given here. A pair of members is compared in the methods that have both. The methods disagree on it if two put it in opposite orders, each by more than any stated margin, and it's otherwise too close to tell if one is within that margin. Signs are counted likewise. A percentage is null where the mean size is within the margin. Agreement between methods doesn't show that they're right.", "quantities": [{"quantity": "the barrier from the start, in eV", "methods_and_checks": [{"for": ["0%: a dangling bond on O, backed by one Si, with Si"], "about": "Plane-wave PAW DFT, with waves that fade out about a cutoff of 510 eV and end at 561, the one k-point (¼, ¼, ¼) and 0.01 eV of Gaussian smearing. A learned potential proposed each route, and r²SCAN and HSE06 each relaxed its ends and its elastic band, unless a member's note says otherwise. The other hybrids are single points on HSE06's path, and the other functionals on r²SCAN's. Each member has its own lowest route, so the partner atoms can differ, as well as what the series changes. A route has a start and an end. Each is this route's own local minimum, with the reactants or the products side by side, and their lowest form can lie well under it. Against 10 measured activation energies of H₂'s reaction with dangling bonds and of the H's loss, with zero-point terms, HSE06 was 0.35 eV off on average (16% of their size). That missed our marks, but beat predicting no change between like cases. The others' mean misses were: HISS 0.36 eV (17%), r²SCAN 0.39 eV (18%). At the Si and Ge of a channel, its barriers counted from H₂ in the gas were on average 0.33 eV too low (21%), and its energies to free an H atom 0.48 eV too high (18%). Some of the measured barriers count from H₂ dissolved in the oxide, which could move that first error by 0.1 eV (6%) either way. Those are all in Si, SiGe, SiC or SiO₂, and no other material's, passivant's or step's energy was checked. On SiO₂ on Si(001) (model 3): The disorder of so small a cell leaves a built-in field of about 0.5 V/nm in the film, in HSE06, which shifts its levels with depth."}, {"for": ["25%: a dangling bond on O, backed by one Si, with Si₀.₇₅Ge₀.₂₅"], "about": "Plane-wave PAW DFT, with waves that fade out about a cutoff of 510 eV and end at 561, the one k-point (¼, ¼, ¼) and 0.01 eV of Gaussian smearing. A learned potential proposed each route, and r²SCAN and HSE06 each relaxed its ends and its elastic band, unless a member's note says otherwise. The other hybrids are single points on HSE06's path, and the other functionals on r²SCAN's. Each member has its own lowest route, so the partner atoms can differ, as well as what the series changes. A route has a start and an end. Each is this route's own local minimum, with the reactants or the products side by side, and their lowest form can lie well under it. Against 10 measured activation energies of H₂'s reaction with dangling bonds and of the H's loss, with zero-point terms, HSE06 was 0.35 eV off on average (16% of their size). That missed our marks, but beat predicting no change between like cases. The others' mean misses were: HISS 0.36 eV (17%), r²SCAN 0.39 eV (18%). At the Si and Ge of a channel, its barriers counted from H₂ in the gas were on average 0.33 eV too low (21%), and its energies to free an H atom 0.48 eV too high (18%). Some of the measured barriers count from H₂ dissolved in the oxide, which could move that first error by 0.1 eV (6%) either way. Those are all in Si, SiGe, SiC or SiO₂, and no other material's, passivant's or step's energy was checked. On SiO₂ on strained Si₀.₇₅Ge₀.₂₅(001): The disorder of so small a cell leaves a built-in field of about 0.5 V/nm in the film, in HSE06, which shifts its levels with depth. The alloy's order has two planes of pure Si and two of half Ge in turn, which a trend with depth will follow. The three planes beside interface 2 have no Ge."}, {"for": ["50%: a dangling bond on O, backed by one Si, with Si₀.₅Ge₀.₅"], "about": "Plane-wave PAW DFT, with waves that fade out about a cutoff of 510 eV and end at 561, the one k-point (¼, ¼, ¼) and 0.01 eV of Gaussian smearing. A learned potential proposed each route, and r²SCAN and HSE06 each relaxed its ends and its elastic band, unless a member's note says otherwise. The other hybrids are single points on HSE06's path, and the other functionals on r²SCAN's. Each member has its own lowest route, so the partner atoms can differ, as well as what the series changes. A route has a start and an end. Each is this route's own local minimum, with the reactants or the products side by side, and their lowest form can lie well under it. Against 10 measured activation energies of H₂'s reaction with dangling bonds and of the H's loss, with zero-point terms, HSE06 was 0.35 eV off on average (16% of their size). That missed our marks, but beat predicting no change between like cases. The others' mean misses were: HISS 0.36 eV (17%), r²SCAN 0.39 eV (18%). At the Si and Ge of a channel, its barriers counted from H₂ in the gas were on average 0.33 eV too low (21%), and its energies to free an H atom 0.48 eV too high (18%). Some of the measured barriers count from H₂ dissolved in the oxide, which could move that first error by 0.1 eV (6%) either way. Those are all in Si, SiGe, SiC or SiO₂, and no other material's, passivant's or step's energy was checked. On SiO₂ on strained Si₀.₅Ge₀.₅(001): The disorder of so small a cell leaves a built-in field of about 0.5 V/nm in the film, in HSE06, which shifts its levels with depth."}], "members": [{"member": "0%: a dangling bond on O, backed by one Si, with Si", "note": "In r²SCAN another route's end, with the products placed otherwise, lies 0.07 eV under this one's, so the barrier from there is that much higher.", "HSE06": 2.81, "HISS": 3.03, "r²SCAN": 2.75, "r²SCAN+rVV10": 2.74, "RPBE": 2.61}, {"member": "25%: a dangling bond on O, backed by one Si, with Si₀.₇₅Ge₀.₂₅", "note": "In r²SCAN another route's start, with the reactants placed otherwise, lies 0.13 eV under this one's, so the barrier from there is that much higher. In r²SCAN another route's end, with the products placed otherwise, lies 0.09 eV under this one's, so the barrier from there is that much higher.", "HSE06": 2.8, "HISS": 3.02, "r²SCAN": 2.74, "r²SCAN+rVV10": 2.73, "RPBE": 2.6}, {"member": "50%: a dangling bond on O, backed by one Si, with Si₀.₅Ge₀.₅", "note": "In r²SCAN another route's start, with the reactants placed otherwise, lies 0.15 eV under this one's, so the barrier from there is that much higher. In r²SCAN another route's end, with the products placed otherwise, lies 0.07 eV under this one's, so the barrier from there is that much higher.", "HSE06": 2.8, "HISS": 3.02, "r²SCAN": 2.75, "r²SCAN+rVV10": 2.74, "RPBE": 2.61}], "agreement": {"margin": 0.05, "all methods": {"on_each_member's_sign": {"agree": 3, "disagree": 0}, "on_each_pair's_order": {"agree": 0, "disagree": 0, "too_close_to_tell": 3}}, "HISS against HSE06": {"on_each_member's_sign": {"agree": 3, "disagree": 0}, "on_each_pair's_order": {"agree": 0, "disagree": 0, "too_close_to_tell": 3}, "mean_difference": 0.22, "mean_absolute_difference_as_percent_of_the_mean_size": 7.8, "mean_absolute_difference_in_changes_between_members_as_percent_of_their_mean_size": null}, "r²SCAN against HSE06": {"on_each_member's_sign": {"agree": 3, "disagree": 0}, "on_each_pair's_order": {"agree": 0, "disagree": 0, "too_close_to_tell": 3}, "mean_difference": -0.0567, "mean_absolute_difference_as_percent_of_the_mean_size": 2.0, "mean_absolute_difference_in_changes_between_members_as_percent_of_their_mean_size": null}, "r²SCAN+rVV10 against HSE06": {"on_each_member's_sign": {"agree": 3, "disagree": 0}, "on_each_pair's_order": {"agree": 0, "disagree": 0, "too_close_to_tell": 3}, "mean_difference": -0.0667, "mean_absolute_difference_as_percent_of_the_mean_size": 2.4, "mean_absolute_difference_in_changes_between_members_as_percent_of_their_mean_size": null}, "RPBE against HSE06": {"on_each_member's_sign": {"agree": 3, "disagree": 0}, "on_each_pair's_order": {"agree": 0, "disagree": 0, "too_close_to_tell": 3}, "mean_difference": -0.197, "mean_absolute_difference_as_percent_of_the_mean_size": 7.0, "mean_absolute_difference_in_changes_between_members_as_percent_of_their_mean_size": null}}}, {"quantity": "the reverse barrier, in eV", "methods_and_checks": [{"for": ["0%: a dangling bond on O, backed by one Si, with Si"], "about": "Plane-wave PAW DFT, with waves that fade out about a cutoff of 510 eV and end at 561, the one k-point (¼, ¼, ¼) and 0.01 eV of Gaussian smearing. A learned potential proposed each route, and r²SCAN and HSE06 each relaxed its ends and its elastic band, unless a member's note says otherwise. The other hybrids are single points on HSE06's path, and the other functionals on r²SCAN's. Each member has its own lowest route, so the partner atoms can differ, as well as what the series changes. A route has a start and an end. Each is this route's own local minimum, with the reactants or the products side by side, and their lowest form can lie well under it. Against 10 measured activation energies of H₂'s reaction with dangling bonds and of the H's loss, with zero-point terms, HSE06 was 0.35 eV off on average (16% of their size). That missed our marks, but beat predicting no change between like cases. The others' mean misses were: HISS 0.36 eV (17%), r²SCAN 0.39 eV (18%). At the Si and Ge of a channel, its barriers counted from H₂ in the gas were on average 0.33 eV too low (21%), and its energies to free an H atom 0.48 eV too high (18%). Some of the measured barriers count from H₂ dissolved in the oxide, which could move that first error by 0.1 eV (6%) either way. Those are all in Si, SiGe, SiC or SiO₂, and no other material's, passivant's or step's energy was checked. On SiO₂ on Si(001) (model 3): The disorder of so small a cell leaves a built-in field of about 0.5 V/nm in the film, in HSE06, which shifts its levels with depth."}, {"for": ["25%: a dangling bond on O, backed by one Si, with Si₀.₇₅Ge₀.₂₅"], "about": "Plane-wave PAW DFT, with waves that fade out about a cutoff of 510 eV and end at 561, the one k-point (¼, ¼, ¼) and 0.01 eV of Gaussian smearing. A learned potential proposed each route, and r²SCAN and HSE06 each relaxed its ends and its elastic band, unless a member's note says otherwise. The other hybrids are single points on HSE06's path, and the other functionals on r²SCAN's. Each member has its own lowest route, so the partner atoms can differ, as well as what the series changes. A route has a start and an end. Each is this route's own local minimum, with the reactants or the products side by side, and their lowest form can lie well under it. Against 10 measured activation energies of H₂'s reaction with dangling bonds and of the H's loss, with zero-point terms, HSE06 was 0.35 eV off on average (16% of their size). That missed our marks, but beat predicting no change between like cases. The others' mean misses were: HISS 0.36 eV (17%), r²SCAN 0.39 eV (18%). At the Si and Ge of a channel, its barriers counted from H₂ in the gas were on average 0.33 eV too low (21%), and its energies to free an H atom 0.48 eV too high (18%). Some of the measured barriers count from H₂ dissolved in the oxide, which could move that first error by 0.1 eV (6%) either way. Those are all in Si, SiGe, SiC or SiO₂, and no other material's, passivant's or step's energy was checked. On SiO₂ on strained Si₀.₇₅Ge₀.₂₅(001): The disorder of so small a cell leaves a built-in field of about 0.5 V/nm in the film, in HSE06, which shifts its levels with depth. The alloy's order has two planes of pure Si and two of half Ge in turn, which a trend with depth will follow. The three planes beside interface 2 have no Ge."}, {"for": ["50%: a dangling bond on O, backed by one Si, with Si₀.₅Ge₀.₅"], "about": "Plane-wave PAW DFT, with waves that fade out about a cutoff of 510 eV and end at 561, the one k-point (¼, ¼, ¼) and 0.01 eV of Gaussian smearing. A learned potential proposed each route, and r²SCAN and HSE06 each relaxed its ends and its elastic band, unless a member's note says otherwise. The other hybrids are single points on HSE06's path, and the other functionals on r²SCAN's. Each member has its own lowest route, so the partner atoms can differ, as well as what the series changes. A route has a start and an end. Each is this route's own local minimum, with the reactants or the products side by side, and their lowest form can lie well under it. Against 10 measured activation energies of H₂'s reaction with dangling bonds and of the H's loss, with zero-point terms, HSE06 was 0.35 eV off on average (16% of their size). That missed our marks, but beat predicting no change between like cases. The others' mean misses were: HISS 0.36 eV (17%), r²SCAN 0.39 eV (18%). At the Si and Ge of a channel, its barriers counted from H₂ in the gas were on average 0.33 eV too low (21%), and its energies to free an H atom 0.48 eV too high (18%). Some of the measured barriers count from H₂ dissolved in the oxide, which could move that first error by 0.1 eV (6%) either way. Those are all in Si, SiGe, SiC or SiO₂, and no other material's, passivant's or step's energy was checked. On SiO₂ on strained Si₀.₅Ge₀.₅(001): The disorder of so small a cell leaves a built-in field of about 0.5 V/nm in the film, in HSE06, which shifts its levels with depth."}], "members": [{"member": "0%: a dangling bond on O, backed by one Si, with Si", "note": "In r²SCAN another route's end, with the products placed otherwise, lies 0.07 eV under this one's, so the barrier from there is that much higher.", "HSE06": 2.9, "HISS": 3.1, "r²SCAN": 2.82, "r²SCAN+rVV10": 2.8, "RPBE": 2.79}, {"member": "25%: a dangling bond on O, backed by one Si, with Si₀.₇₅Ge₀.₂₅", "note": "In r²SCAN another route's start, with the reactants placed otherwise, lies 0.13 eV under this one's, so the barrier from there is that much higher. In r²SCAN another route's end, with the products placed otherwise, lies 0.09 eV under this one's, so the barrier from there is that much higher.", "HSE06": 2.89, "HISS": 3.1, "r²SCAN": 2.81, "r²SCAN+rVV10": 2.8, "RPBE": 2.78}, {"member": "50%: a dangling bond on O, backed by one Si, with Si₀.₅Ge₀.₅", "note": "In r²SCAN another route's start, with the reactants placed otherwise, lies 0.15 eV under this one's, so the barrier from there is that much higher. In r²SCAN another route's end, with the products placed otherwise, lies 0.07 eV under this one's, so the barrier from there is that much higher.", "HSE06": 2.89, "HISS": 3.1, "r²SCAN": 2.81, "r²SCAN+rVV10": 2.8, "RPBE": 2.79}], "agreement": {"margin": 0.05, "all methods": {"on_each_member's_sign": {"agree": 3, "disagree": 0}, "on_each_pair's_order": {"agree": 0, "disagree": 0, "too_close_to_tell": 3}}, "HISS against HSE06": {"on_each_member's_sign": {"agree": 3, "disagree": 0}, "on_each_pair's_order": {"agree": 0, "disagree": 0, "too_close_to_tell": 3}, "mean_difference": 0.207, "mean_absolute_difference_as_percent_of_the_mean_size": 7.1, "mean_absolute_difference_in_changes_between_members_as_percent_of_their_mean_size": null}, "r²SCAN against HSE06": {"on_each_member's_sign": {"agree": 3, "disagree": 0}, "on_each_pair's_order": {"agree": 0, "disagree": 0, "too_close_to_tell": 3}, "mean_difference": -0.08, "mean_absolute_difference_as_percent_of_the_mean_size": 2.8, "mean_absolute_difference_in_changes_between_members_as_percent_of_their_mean_size": null}, "r²SCAN+rVV10 against HSE06": {"on_each_member's_sign": {"agree": 3, "disagree": 0}, "on_each_pair's_order": {"agree": 0, "disagree": 0, "too_close_to_tell": 3}, "mean_difference": -0.0933, "mean_absolute_difference_as_percent_of_the_mean_size": 3.2, "mean_absolute_difference_in_changes_between_members_as_percent_of_their_mean_size": null}, "RPBE against HSE06": {"on_each_member's_sign": {"agree": 3, "disagree": 0}, "on_each_pair's_order": {"agree": 0, "disagree": 0, "too_close_to_tell": 3}, "mean_difference": -0.107, "mean_absolute_difference_as_percent_of_the_mean_size": 3.7, "mean_absolute_difference_in_changes_between_members_as_percent_of_their_mean_size": null}}}, {"quantity": "the reaction energy, in eV", "methods_and_checks": [{"for": ["0%: a dangling bond on O, backed by one Si, with Si"], "about": "Plane-wave PAW DFT, with waves that fade out about a cutoff of 510 eV and end at 561, the one k-point (¼, ¼, ¼) and 0.01 eV of Gaussian smearing. A learned potential proposed each route, and r²SCAN and HSE06 each relaxed its ends and its elastic band, unless a member's note says otherwise. The other hybrids are single points on HSE06's path, and the other functionals on r²SCAN's. Each member has its own lowest route, so the partner atoms can differ, as well as what the series changes. A route has a start and an end. Each is this route's own local minimum, with the reactants or the products side by side, and their lowest form can lie well under it. Against 10 measured activation energies of H₂'s reaction with dangling bonds and of the H's loss, with zero-point terms, HSE06 was 0.35 eV off on average (16% of their size). That missed our marks, but beat predicting no change between like cases. The others' mean misses were: HISS 0.36 eV (17%), r²SCAN 0.39 eV (18%). At the Si and Ge of a channel, its barriers counted from H₂ in the gas were on average 0.33 eV too low (21%), and its energies to free an H atom 0.48 eV too high (18%). Some of the measured barriers count from H₂ dissolved in the oxide, which could move that first error by 0.1 eV (6%) either way. Those are all in Si, SiGe, SiC or SiO₂, and no other material's, passivant's or step's energy was checked. On SiO₂ on Si(001) (model 3): The disorder of so small a cell leaves a built-in field of about 0.5 V/nm in the film, in HSE06, which shifts its levels with depth."}, {"for": ["25%: a dangling bond on O, backed by one Si, with Si₀.₇₅Ge₀.₂₅"], "about": "Plane-wave PAW DFT, with waves that fade out about a cutoff of 510 eV and end at 561, the one k-point (¼, ¼, ¼) and 0.01 eV of Gaussian smearing. A learned potential proposed each route, and r²SCAN and HSE06 each relaxed its ends and its elastic band, unless a member's note says otherwise. The other hybrids are single points on HSE06's path, and the other functionals on r²SCAN's. Each member has its own lowest route, so the partner atoms can differ, as well as what the series changes. A route has a start and an end. Each is this route's own local minimum, with the reactants or the products side by side, and their lowest form can lie well under it. Against 10 measured activation energies of H₂'s reaction with dangling bonds and of the H's loss, with zero-point terms, HSE06 was 0.35 eV off on average (16% of their size). That missed our marks, but beat predicting no change between like cases. The others' mean misses were: HISS 0.36 eV (17%), r²SCAN 0.39 eV (18%). At the Si and Ge of a channel, its barriers counted from H₂ in the gas were on average 0.33 eV too low (21%), and its energies to free an H atom 0.48 eV too high (18%). Some of the measured barriers count from H₂ dissolved in the oxide, which could move that first error by 0.1 eV (6%) either way. Those are all in Si, SiGe, SiC or SiO₂, and no other material's, passivant's or step's energy was checked. On SiO₂ on strained Si₀.₇₅Ge₀.₂₅(001): The disorder of so small a cell leaves a built-in field of about 0.5 V/nm in the film, in HSE06, which shifts its levels with depth. The alloy's order has two planes of pure Si and two of half Ge in turn, which a trend with depth will follow. The three planes beside interface 2 have no Ge."}, {"for": ["50%: a dangling bond on O, backed by one Si, with Si₀.₅Ge₀.₅"], "about": "Plane-wave PAW DFT, with waves that fade out about a cutoff of 510 eV and end at 561, the one k-point (¼, ¼, ¼) and 0.01 eV of Gaussian smearing. A learned potential proposed each route, and r²SCAN and HSE06 each relaxed its ends and its elastic band, unless a member's note says otherwise. The other hybrids are single points on HSE06's path, and the other functionals on r²SCAN's. Each member has its own lowest route, so the partner atoms can differ, as well as what the series changes. A route has a start and an end. Each is this route's own local minimum, with the reactants or the products side by side, and their lowest form can lie well under it. Against 10 measured activation energies of H₂'s reaction with dangling bonds and of the H's loss, with zero-point terms, HSE06 was 0.35 eV off on average (16% of their size). That missed our marks, but beat predicting no change between like cases. The others' mean misses were: HISS 0.36 eV (17%), r²SCAN 0.39 eV (18%). At the Si and Ge of a channel, its barriers counted from H₂ in the gas were on average 0.33 eV too low (21%), and its energies to free an H atom 0.48 eV too high (18%). Some of the measured barriers count from H₂ dissolved in the oxide, which could move that first error by 0.1 eV (6%) either way. Those are all in Si, SiGe, SiC or SiO₂, and no other material's, passivant's or step's energy was checked. On SiO₂ on strained Si₀.₅Ge₀.₅(001): The disorder of so small a cell leaves a built-in field of about 0.5 V/nm in the film, in HSE06, which shifts its levels with depth."}], "members": [{"member": "0%: a dangling bond on O, backed by one Si, with Si", "note": "In r²SCAN another route's end, with the products placed otherwise, lies 0.07 eV under this one's, so the barrier from there is that much higher.", "HSE06": -0.09, "HISS": -0.08, "r²SCAN": -0.06, "r²SCAN+rVV10": -0.06, "RPBE": -0.18}, {"member": "25%: a dangling bond on O, backed by one Si, with Si₀.₇₅Ge₀.₂₅", "note": "In r²SCAN another route's start, with the reactants placed otherwise, lies 0.13 eV under this one's, so the barrier from there is that much higher. In r²SCAN another route's end, with the products placed otherwise, lies 0.09 eV under this one's, so the barrier from there is that much higher.", "HSE06": -0.09, "HISS": -0.08, "r²SCAN": -0.07, "r²SCAN+rVV10": -0.07, "RPBE": -0.18}, {"member": "50%: a dangling bond on O, backed by one Si, with Si₀.₅Ge₀.₅", "note": "In r²SCAN another route's start, with the reactants placed otherwise, lies 0.15 eV under this one's, so the barrier from there is that much higher. In r²SCAN another route's end, with the products placed otherwise, lies 0.07 eV under this one's, so the barrier from there is that much higher.", "HSE06": -0.09, "HISS": -0.08, "r²SCAN": -0.06, "r²SCAN+rVV10": -0.06, "RPBE": -0.18}], "agreement": {"margin": 0.05, "all methods": {"on_each_member's_sign": {"agree": 3, "disagree": 0}, "on_each_pair's_order": {"agree": 0, "disagree": 0, "too_close_to_tell": 3}}, "HISS against HSE06": {"on_each_member's_sign": {"agree": 3, "disagree": 0}, "on_each_pair's_order": {"agree": 0, "disagree": 0, "too_close_to_tell": 3}, "mean_difference": 0.01, "mean_absolute_difference_as_percent_of_the_mean_size": 11.1, "mean_absolute_difference_in_changes_between_members_as_percent_of_their_mean_size": null}, "r²SCAN against HSE06": {"on_each_member's_sign": {"agree": 3, "disagree": 0}, "on_each_pair's_order": {"agree": 0, "disagree": 0, "too_close_to_tell": 3}, "mean_difference": 0.0267, "mean_absolute_difference_as_percent_of_the_mean_size": 29.6, "mean_absolute_difference_in_changes_between_members_as_percent_of_their_mean_size": null}, "r²SCAN+rVV10 against HSE06": {"on_each_member's_sign": {"agree": 3, "disagree": 0}, "on_each_pair's_order": {"agree": 0, "disagree": 0, "too_close_to_tell": 3}, "mean_difference": 0.0267, "mean_absolute_difference_as_percent_of_the_mean_size": 29.6, "mean_absolute_difference_in_changes_between_members_as_percent_of_their_mean_size": null}, "RPBE against HSE06": {"on_each_member's_sign": {"agree": 3, "disagree": 0}, "on_each_pair's_order": {"agree": 0, "disagree": 0, "too_close_to_tell": 3}, "mean_difference": -0.09, "mean_absolute_difference_as_percent_of_the_mean_size": 100.0, "mean_absolute_difference_in_changes_between_members_as_percent_of_their_mean_size": null}}}, {"quantity": "the top's height over the separated reactants, with the site neutral, any molecule in the gas and any carrier at the band edge of the material that each member names, in eV", "methods_and_checks": [{"for": ["0%: a dangling bond on O, backed by one Si, with Si"], "about": "Plane-wave PAW DFT, with waves that fade out about a cutoff of 510 eV and end at 561, the one k-point (¼, ¼, ¼) and 0.01 eV of Gaussian smearing. A learned potential proposed each route, and r²SCAN and HSE06 each relaxed its ends and its elastic band, unless a member's note says otherwise. The other hybrids are single points on HSE06's path, and the other functionals on r²SCAN's. Each member has its own lowest route, so the partner atoms can differ, as well as what the series changes. A route has a start and an end. Each is this route's own local minimum, with the reactants or the products side by side, and their lowest form can lie well under it. Against 10 measured activation energies of H₂'s reaction with dangling bonds and of the H's loss, with zero-point terms, HSE06 was 0.35 eV off on average (16% of their size). That missed our marks, but beat predicting no change between like cases. The others' mean misses were: HISS 0.36 eV (17%), r²SCAN 0.39 eV (18%). At the Si and Ge of a channel, its barriers counted from H₂ in the gas were on average 0.33 eV too low (21%), and its energies to free an H atom 0.48 eV too high (18%). Some of the measured barriers count from H₂ dissolved in the oxide, which could move that first error by 0.1 eV (6%) either way. Those are all in Si, SiGe, SiC or SiO₂, and no other material's, passivant's or step's energy was checked. On SiO₂ on Si(001) (model 3): The disorder of so small a cell leaves a built-in field of about 0.5 V/nm in the film, in HSE06, which shifts its levels with depth."}, {"for": ["25%: a dangling bond on O, backed by one Si, with Si₀.₇₅Ge₀.₂₅"], "about": "Plane-wave PAW DFT, with waves that fade out about a cutoff of 510 eV and end at 561, the one k-point (¼, ¼, ¼) and 0.01 eV of Gaussian smearing. A learned potential proposed each route, and r²SCAN and HSE06 each relaxed its ends and its elastic band, unless a member's note says otherwise. The other hybrids are single points on HSE06's path, and the other functionals on r²SCAN's. Each member has its own lowest route, so the partner atoms can differ, as well as what the series changes. A route has a start and an end. Each is this route's own local minimum, with the reactants or the products side by side, and their lowest form can lie well under it. Against 10 measured activation energies of H₂'s reaction with dangling bonds and of the H's loss, with zero-point terms, HSE06 was 0.35 eV off on average (16% of their size). That missed our marks, but beat predicting no change between like cases. The others' mean misses were: HISS 0.36 eV (17%), r²SCAN 0.39 eV (18%). At the Si and Ge of a channel, its barriers counted from H₂ in the gas were on average 0.33 eV too low (21%), and its energies to free an H atom 0.48 eV too high (18%). Some of the measured barriers count from H₂ dissolved in the oxide, which could move that first error by 0.1 eV (6%) either way. Those are all in Si, SiGe, SiC or SiO₂, and no other material's, passivant's or step's energy was checked. On SiO₂ on strained Si₀.₇₅Ge₀.₂₅(001): The disorder of so small a cell leaves a built-in field of about 0.5 V/nm in the film, in HSE06, which shifts its levels with depth. The alloy's order has two planes of pure Si and two of half Ge in turn, which a trend with depth will follow. The three planes beside interface 2 have no Ge."}, {"for": ["50%: a dangling bond on O, backed by one Si, with Si₀.₅Ge₀.₅"], "about": "Plane-wave PAW DFT, with waves that fade out about a cutoff of 510 eV and end at 561, the one k-point (¼, ¼, ¼) and 0.01 eV of Gaussian smearing. A learned potential proposed each route, and r²SCAN and HSE06 each relaxed its ends and its elastic band, unless a member's note says otherwise. The other hybrids are single points on HSE06's path, and the other functionals on r²SCAN's. Each member has its own lowest route, so the partner atoms can differ, as well as what the series changes. A route has a start and an end. Each is this route's own local minimum, with the reactants or the products side by side, and their lowest form can lie well under it. Against 10 measured activation energies of H₂'s reaction with dangling bonds and of the H's loss, with zero-point terms, HSE06 was 0.35 eV off on average (16% of their size). That missed our marks, but beat predicting no change between like cases. The others' mean misses were: HISS 0.36 eV (17%), r²SCAN 0.39 eV (18%). At the Si and Ge of a channel, its barriers counted from H₂ in the gas were on average 0.33 eV too low (21%), and its energies to free an H atom 0.48 eV too high (18%). Some of the measured barriers count from H₂ dissolved in the oxide, which could move that first error by 0.1 eV (6%) either way. Those are all in Si, SiGe, SiC or SiO₂, and no other material's, passivant's or step's energy was checked. On SiO₂ on strained Si₀.₅Ge₀.₅(001): The disorder of so small a cell leaves a built-in field of about 0.5 V/nm in the film, in HSE06, which shifts its levels with depth."}], "members": [{"member": "0%: a dangling bond on O, backed by one Si, with Si", "note": "In r²SCAN another route's end, with the products placed otherwise, lies 0.07 eV under this one's, so the barrier from there is that much higher.", "HSE06": 2.97, "HISS": 3.15, "r²SCAN": 2.88, "r²SCAN+rVV10": 2.78, "RPBE": 2.98}, {"member": "25%: a dangling bond on O, backed by one Si, with Si₀.₇₅Ge₀.₂₅", "note": "In r²SCAN another route's start, with the reactants placed otherwise, lies 0.13 eV under this one's, so the barrier from there is that much higher. In r²SCAN another route's end, with the products placed otherwise, lies 0.09 eV under this one's, so the barrier from there is that much higher.", "HSE06": 2.97, "HISS": 3.15, "r²SCAN": 2.88, "r²SCAN+rVV10": 2.78, "RPBE": 2.99}, {"member": "50%: a dangling bond on O, backed by one Si, with Si₀.₅Ge₀.₅", "note": "In r²SCAN another route's start, with the reactants placed otherwise, lies 0.15 eV under this one's, so the barrier from there is that much higher. In r²SCAN another route's end, with the products placed otherwise, lies 0.07 eV under this one's, so the barrier from there is that much higher.", "HSE06": 2.97, "HISS": 3.14, "r²SCAN": 2.88, "r²SCAN+rVV10": 2.78, "RPBE": 2.99}], "agreement": {"margin": 0.05, "all methods": {"on_each_member's_sign": {"agree": 3, "disagree": 0}, "on_each_pair's_order": {"agree": 0, "disagree": 0, "too_close_to_tell": 3}}, "HISS against HSE06": {"on_each_member's_sign": {"agree": 3, "disagree": 0}, "on_each_pair's_order": {"agree": 0, "disagree": 0, "too_close_to_tell": 3}, "mean_difference": 0.177, "mean_absolute_difference_as_percent_of_the_mean_size": 5.9, "mean_absolute_difference_in_changes_between_members_as_percent_of_their_mean_size": null}, "r²SCAN against HSE06": {"on_each_member's_sign": {"agree": 3, "disagree": 0}, "on_each_pair's_order": {"agree": 0, "disagree": 0, "too_close_to_tell": 3}, "mean_difference": -0.09, "mean_absolute_difference_as_percent_of_the_mean_size": 3.0, "mean_absolute_difference_in_changes_between_members_as_percent_of_their_mean_size": null}, "r²SCAN+rVV10 against HSE06": {"on_each_member's_sign": {"agree": 3, "disagree": 0}, "on_each_pair's_order": {"agree": 0, "disagree": 0, "too_close_to_tell": 3}, "mean_difference": -0.19, "mean_absolute_difference_as_percent_of_the_mean_size": 6.4, "mean_absolute_difference_in_changes_between_members_as_percent_of_their_mean_size": null}, "RPBE against HSE06": {"on_each_member's_sign": {"agree": 3, "disagree": 0}, "on_each_pair's_order": {"agree": 0, "disagree": 0, "too_close_to_tell": 3}, "mean_difference": 0.0167, "mean_absolute_difference_as_percent_of_the_mean_size": 0.6, "mean_absolute_difference_in_changes_between_members_as_percent_of_their_mean_size": null}}}]}